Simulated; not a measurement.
{"film": "amorphous In–Zn oxide (In:Zn = 1:5)", "defect": "an oxygen vacancy", "method": "Plane-wave PAW DFT in VASP 6.6.1, with the potentials In_d, Ga_d_GW, Zn, O and H, at 450 eV, in a periodic amorphous cell of about 72 metal atoms, made self-consistent at the one k-point (¼, ¼, ¼). Each run begins with a rough one in PBEsol, which in a charged cell gives a BRMIX warning, as it starts from neutral atoms. Every run is a single point at a structure that r²SCAN relaxed in our DFT code, in a cell that a learned potential had quenched. A defect's structure is a minimum from a search about one site. It needn't be the lowest there, nor its charge the stable one. The cell has one defect for about 100 O, and a uniform background cancels any charge. Its O are matched to the perfect film's by the least movement, which also names any vacant site, and a distance from the defect is from the nearest of that site and its H. r²SCAN and LAK are meta-GGAs, and HSE06 is a screened hybrid. A shift is a core electron's binding energy, as XPS sees it, less its element's mean in the perfect cell. An initial-state shift has no hole, and is that of the depth of r²SCAN's 1s level, for the metals too. A shift with the hole comes from the cost in total energy of taking an electron from one atom's O 1s, In 3d, Ga 2p or Zn 2p shell and out of the cell, while the valence electrons relax, without spin, and the atoms and the other core electrons are held. That cost less the 1s level's depth is set against its mean over eight O, or two atoms of that metal, drawn at random from the perfect cell, and the difference is added to the initial-state shift. A defect's cell is aligned with the perfect one on the levels of the half of the atoms that lie furthest from the defect. The atoms described are any hydroxyl's O, the nearest metal to any H on metal and, where electrons are trapped, the nearby metal or pair of metals whose spheres gain most s electrons in r²SCAN. Beside an H, those must also match the metals that hold the electrons in our DFT code. If that leaves no O or no metal, the most changed one is added, which is that within 4 Å whose 1s level the defect moves most, up or down. In, Ga and Zn count as bonded to O within 2.65, 2.35 and 2.5 Å, and to H within 2.45, 2.2 and 2.25, and H to O within 1.3.", "film's_making": "The film is modelled by 6 cubic, periodic and stoichiometric cells of 150 atoms, with no surface and no hydrogen of their own. A learned potential cooled each from a melt, at 30 K/ps from 1,900 to 700 K, at no pressure. Most compositions were cooled more slowly, but those like this one then tend to crystallise. 2 more of this film's cells were dropped for beginning to crystallise. r²SCAN relaxed the cells to zero pressure, though a cube keeps a shear stress of about 1 GPa, and aged them: it put a vacancy (neutral, and +2) or a proton at each O, or a hydride beside each metal atom, relaxed, undid that and relaxed again, and kept any form that was over 0.04 eV lower with no O–O or metal–metal bond. A wider search can still find lower ones. A sputtered or ALD film isn't made so, and its structure may differ.", "known_errors": "An initial-state shift can have the wrong sign beside a defect: in our first 450 or so defects, r²SCAN's hole added 0.4 to 1.0 eV at a hydroxyl, and took 0.3 to 1.0 eV from a metal with trapped electrons, 0.2 ± 0.1 from a hydride's metal and 0.1 ± 0.2 from an O beside a vacancy. Beside a charged defect that was alone, with no free carriers, the shifts would be roughly 0.2 eV higher for each positive charge and lower for each negative one, which can be 100% of them, and that isn't added. The few drawn atoms leave the zero of the shifts with a hole unsure by about 0.04 eV, or 8% of a shift of 0.5 eV. In five defects' cells, a cutoff of 600 eV or four k-points moved r²SCAN's shifts by at most 0.01 eV, or 2% of their mean size. Between gases, such shifts were within about 5% of those of PySCF with all electrons, though each metal had only two or three gases. No larger cell was tried, and no second code has repeated a film.", "lab_check": "Against hydroxyls' measured O 1s shifts in eight crystalline hydroxides and oxyhydroxides, r²SCAN's were 14% (0.16 eV) off on average, mostly too small, which passes our bar of 25%. LAK's and HSE06's were 12% off. In amorphous InGaZnO₄, ZnGa₂O₄ and ZnAl₂O₄, seven separations of O 1s from a metal's line, less the same in that metal's own oxide, were 92% (0.23 eV) off in r²SCAN, which misses that bar, though the sources themselves scatter by 0.1 to 0.3 eV. The shifts of metal–metal bonds in GaSe and InSe had the right sign and were 33% too small, but are too few for a test. No shift at a vacancy or a hydride was checked.", "series": "XPS shifts: oxygen vacancies in amorphous In–Zn oxide (In:Zn = 1:5)", "cell": {"name": "cell 4, site 115", "atoms_with_no_defect": "In12 Zn60 O78", "side_Å": 12.29, "film's_density_g/cm³": 5.92}, "charge": "0", "metals_about_the_vacant_site_in_the_perfect_film": "Zn4", "atoms_within_4_Å_of_the_defect_or_described_below,_by_their_numbers_in_this_cell,_xyz_in_Å": "the vacant site: 0.00 0.00 0.00; Zn 44: 0.48 -0.57 -1.41; Zn 53: -0.46 1.63 -0.36; Zn 71: 1.42 0.36 0.97; Zn 68: -1.33 -1.20 0.98; O 138: 0.61 -1.31 1.68; O 101: 0.90 -2.51 -1.10; O 119: -1.71 0.09 2.43; O 114: -2.45 -1.68 -0.62; O 131: 2.24 0.16 -2.23; O 104: -2.19 2.29 0.28; O 134: -0.44 2.22 -2.28; O 72: -0.76 -1.16 -2.99; O 135: 3.15 1.00 0.56; O 136: 0.40 3.27 0.69; O 97: 1.34 1.16 2.90; Zn 55: 1.37 1.86 -2.51; In 0: -0.03 -0.36 3.57; Zn 35: -0.13 -3.71 0.00; In 5: -2.77 -0.63 -2.45; Zn 56: -2.84 1.69 2.02; Zn 49: 0.42 2.84 2.63; Zn 50: 3.87 0.13 -0.97", "about_this_form": ["In r²SCAN this form's highest filled level lies 0.3 to 0.7 eV under the conduction edge. ", "Zn 55 gains under 0.2 e of Bader charge in our DFT code's r²SCAN, or a tenth of the two trapped electrons, so it isn't counted as sharing them."], "atoms": [{"line": "O 1s of atom 135", "is": "the most changed O within 4 Å", "neighbours_(and_how_many_O_each_metal_has)": "Zn at 1.88 Å (3 O), Zn at 1.90 Å (4 O), Zn at 1.92 Å (4 O)", "from_the_defect_Å": 3.35, "in_the_perfect_film": "Zn at 1.93 Å (4 O), Zn at 1.96 Å (4 O), Zn at 1.99 Å (4 O), Zn at 2.28 Å (4 O)", "moved_from_there_Å": 0.8, "initial-state_shift_in_r²SCAN_eV": -0.47, "of_which_the_change_from_the_perfect_film_eV": -0.67, "shift_with_the_hole_eV": {"r²SCAN": -0.55, "LAK": -0.54, "HSE06": -0.62}}, {"line": "Zn 2p of atom 55", "is": "a metal that gains s electrons but holds little of the trapped ones", "neighbours": "O at 1.86, 1.92 and 1.93 Å; nearest metal Zn at 2.81 Å", "from_the_defect_Å": 3.41, "in_the_perfect_film": "O at 1.93, 1.96, 1.97 and 2.28 Å; nearest metal Zn at 2.84 Å", "moved_from_there_Å": 0.65, "s_electrons_gained_in_r²SCAN": 0.06, "initial-state_shift_in_r²SCAN_eV": 0.76, "of_which_the_change_from_the_perfect_film_eV": 0.47, "shift_with_the_hole_eV": {"r²SCAN": 0.54, "LAK": 0.54, "HSE06": 0.56}}, {"line": "Zn 2p of atom 44", "is": "a metal with a share of the trapped electrons", "neighbours": "O at 2.01, 2.07 and 2.09 Å; nearest metal Zn at 2.61 Å", "from_the_defect_Å": 1.6, "in_the_perfect_film": "O at 1.95, 1.96, 1.98 and 2.03 Å; nearest metal Zn at 2.76 Å", "moved_from_there_Å": 0.35, "s_electrons_gained_in_r²SCAN": 0.06, "initial-state_shift_in_r²SCAN_eV": 0.85, "of_which_the_change_from_the_perfect_film_eV": 0.96, "shift_with_the_hole_eV": {"r²SCAN": 0.24, "LAK": 0.21, "HSE06": 0.2}}], "other_atoms_within_4_Å": {"columns": "the atom (and its neighbours), its distance from the defect in Å, its initial-state shift in r²SCAN, and the change in that from the perfect film, in eV", "rows": ["Zn 53 (3 O, was 4 O) 1.73 0.62 0.96", "Zn 71 (3 O, was 4 O) 1.76 0.55 0.46", "Zn 68 (4 O) 2.04 0.48 0.14", "O 138 (InZn3) 2.22 0.03 0.20", "O 101 (Zn4) 2.89 0.24 0.11", "O 119 (InZn3) 2.97 -0.55 -0.13", "O 114 (In2Zn2) 3.04 0.23 0.09", "O 131 (Zn4) 3.16 0.44 0.25", "O 104 (Zn4) 3.18 -0.53 -0.11", "O 134 (Zn3) 3.21 -0.37 0.11", "O 72 (In2Zn2) 3.29 0.06 -0.06", "O 136 (Zn4) 3.36 -0.02 0.01", "O 97 (In2Zn2) 3.40 0.24 0.06", "In 0 (5 O) 3.59 -0.19 -0.11", "Zn 35 (3 O) 3.72 1.08 0.01", "In 5 (5 O) 3.75 0.10 0.06", "Zn 56 (5 O) 3.87 -0.67 -0.16", "Zn 49 (4 O) 3.89 -0.01 0.08", "Zn 50 (4 O) 3.99 -0.17 -0.23"]}, "initial-state_shifts_in_r²SCAN_of_the_cell's_77_O": {"mean_change_from_the_perfect_film_of_the_11_within_4_Å_eV": -0.01, "greatest_eV": {"here": 0.7, "at_the_same_sites_in_the_perfect_film": 0.67}, "number_over_+0.8_eV": {"here": 0, "at_the_same_sites_in_the_perfect_film": 0}}, "mean_seconds_for_one_hole_on_16_vCPUs,_with_the_last_two_starting_from_r²SCAN's_orbitals": {"the start in PBEsol": 174, "r²SCAN": 291, "LAK": 352, "HSE06": 1976}, "run_times": ["r²SCAN ground state, with core levels and field gradients, in VASP, 2 runs (149 to 150 atoms): 320 to 481 s each on 16 vCPUs (AMD EPYC).", "single points with a core hole in r²SCAN, then LAK, then HSE06, in VASP, 3 runs (149 atoms): 2,403 to 3,004 s each on 16 vCPUs (AMD EPYC, Intel Xeon).", "LAK ground state, with core levels and field gradients, in VASP (149 atoms): 472 s on 16 vCPUs (AMD EPYC).", "HSE06 ground state, with core levels and field gradients, in VASP (149 atoms): 4,811 s on 16 vCPUs (AMD EPYC)."]}